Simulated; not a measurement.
{"formula": "Na2CaZn2Se4", "space_group": "C2/m", "property": "relaxed structure and formation energy", "method": {"name": "r²SCAN+rVV10", "program": "dft"}, "notes": ["A learned potential took the relaxation's first steps, and DFT finished it. No distortion of lower symmetry was looked for, except any that an order of spins or orbitals brings, so the crystal may be unstable against one.", "The hull is built from a list of measured and predicted phases of these elements, in the same method. Most of those were relaxed by a learned potential and then loosely by DFT, which in a few left the potential's cell as it was.", "A label such as Se1 counts that element's sites, in the structure's order.", "The formation energy is relative to bcc Na, fcc Ca, hcp Zn and trigonal Se.", "Our list of phases has no other structure of this formula, so none was compared.", "The gap in r²SCAN+rVV10 is typically 20 to 30% too narrow, by our tests."], "values": {"formation_energy_eV_per_atom": -1.265, "energy_above_hull_meV_per_atom": 57, "cohesive_energy_eV_per_atom": 3.34, "band_gap_eV": 2.1, "gap_is_direct": false, "least_direct_gap_eV": 2.16, "density_g_per_cm3": 4.08, "volume_Å3_per_atom": 24.08, "magnetic_order": "none", "dimensions_of_bonding": 3, "is_polar": false, "nearest_neighbours_Å": {"Zn–Se": 2.38, "Ca–Se": 2.89, "Na–Se": 2.98}, "neighbours": {"Na": "6 Se (2 at 2.98, 2 at 3.09 and 2 at 3.35 Å) and 1 Na at 3.21 Å [distorted NaSe₆ trigonal prism]", "Ca": "6 Se (4 at 2.89 and 2 at 3.05 Å) [CaSe₆ octahedron]", "Zn": "4 Se (1 at 2.38, 2 at 2.51 and 1 at 2.55 Å) and 2 Zn at 3.03 Å [ZnSe₄ tetrahedron, angles 105 to 114°]", "Se1": "3 Zn (2 at 2.51 and 1 at 2.55 Å), 1 Ca at 3.05 Å and 2 Na at 3.09 Å", "Se2": "1 Zn at 2.38 Å, 2 Ca at 2.89 Å and 4 Na (2 at 2.98 and 2 at 3.35 Å)"}, "shortest_distances_of_other_pairs_Å": {"Ca–Zn": 3.42, "Na–Zn": 3.55, "Na–Ca": 3.94, "Ca–Ca": 3.99}, "lowest_mixture_of_other_formulas": [{"formula": "Na4Zn3Se5", "space_group": "Pnma", "share_of_atoms": 0.667, "formation_energy_eV_per_atom": -1.065, "structure_is_from": "the Materials Project"}, {"formula": "CaSe", "space_group": "Fm-3m", "share_of_atoms": 0.222, "formation_energy_eV_per_atom": -2.337, "structure_is_from": "the Materials Project"}, {"formula": "ZnSe", "space_group": "F-43m", "share_of_atoms": 0.111, "formation_energy_eV_per_atom": -0.828, "structure_is_from": "the Materials Project"}], "energy_above_that_mixture_meV_per_atom": 57}, "structure": {"cell": {"a": 15.559, "b": 3.993, "c": 7.929, "beta": 118.37}, "sites": [["Na", "4i", 0.1145, 0, 0.5633], ["Ca", "2a", 0, 0, 0], ["Zn", "4i", 0.3288, 0, 0.0273], ["Se", "4i", 0.2223, 0, 0.1916], ["Se", "4i", 0.497, 0, 0.2613]], "relaxed_in": "r²SCAN+rVV10", "before_relaxation": {"source": "a calculated one from the Alexandria database", "space_group": "C2/m", "cell": {"a": 15.881, "b": 4.04, "c": 8.106, "beta": 118.84}, "sites": [["Na", "4i", 0.1136, 0, 0.5654], ["Ca", "2a", 0, 0, 0], ["Zn", "4i", 0.3289, 0, 0.0286], ["Se", "4i", 0.2226, 0, 0.1894], ["Se", "4i", 0.4976, 0, 0.2599]]}}, "notes_on_the_results": {"notes": ["Through its 6 Se, Na shares faces with 3 Na, edges with 2 Na, 2 Ca and 3 Zn, and corners with 6 Ca and 4 Zn. Through its 6 Se, Ca shares edges with 4 Na, 2 Ca and 4 Zn, and corners with 12 Na and 2 Zn. Through its 4 Se, Zn shares edges with 3 Na, 2 Ca and 2 Zn, and corners with 4 Na, 1 Ca and 2 Zn (Zn–Se–Zn 105°).", "No moments survive from a start with parallel spins.", "The band gap is indirect, from the zone-boundary point k = (1, 0, −0.5) to Γ. The least direct gap lies at Γ. Here k is in the reciprocal axes of the conventional cell."], "on_the_method": {"known_error": "On compounds with a large volume per atom in our tests, it missed measured formation enthalpies by 0.06 eV per atom and volumes by 1.7% on average. Its competing phases and elements may have used any of our builds. Put on one zero, their energies agreed within 0.13 meV per atom in nine of ten, but about one magnetic run in fifty ended in another state."}}, "run_times": {"relaxation_and_ground_state": ["The learned potential PET-MAD, first guess at the structure, which DFT may not use (9 atoms): 11 s on 4 vCPUs (AMD EPYC).", "r²SCAN+rVV10 single point, 2 runs (9 atoms): 10 s (48 k-points, spin-polarised) and 11 s (200 k-points) on 4 vCPUs (AMD EPYC).", "r²SCAN+rVV10 relaxation (9 atoms, 48 k-points, 6 steps): 11 s on 16 vCPUs (Intel Xeon).", "r²SCAN+rVV10 single point with band energies (9 atoms, 48 k-points, bands at 87 k-points): 7 s on 16 vCPUs (Intel Xeon).", "r²SCAN+rVV10 single point with band energies (9 atoms, 48 k-points, bands at 18 k-points): 7 s on 4 vCPUs (AMD EPYC).", "Together these used 7.4 vCPU-minutes."]}}